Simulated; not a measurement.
{"formula": "MgFe4(PO4)4", "space_group": "P1", "property": "effective masses", "method": {"name": "r²SCAN+U without spin–orbit coupling or phonons, as the bare bands' conductivity masses, averaged over each edge's carriers at 300 K", "program": "The DFT code and BoltzTraP2 26.3.1"}, "notes": ["A carrier's mass is the harmonic mean over directions.", "The distance to the next band is the least at one k-point, among the states within 0.1 eV of the edge.", "The moments are held in their order, which a real crystal may have lost at 300 K. Another order, even of nearly the same energy, can halve or double a heavy mass.", "Values are capped at 50 mₑ. A heavier mass is only rough, and the interpolation's noise can make it far too light.", "These masses can depend strongly on the U, and with the same U two codes differed by a quarter in one of our tests. Real carriers in such a crystal may hop as small polarons, which are left out.", "The remaining notes are on the crystal's structure and ground state.", "In our tests on oxides, the gap in r²SCAN with a U missed measured ones by 0.5 eV on average, and was about as often too wide as too narrow.", "r²SCAN+U can choose the wrong magnetic order, or give one to a crystal that really has none."], "caution": "Some of these results are doubtful; see the notes after them.", "values": {"electron_mass_mₑ": "over 50", "electron_masses_by_direction_mₑ": {"along b": "over 50", "at 11° from c": "over 50", "at 11° from the normal to the bc plane": "over 50"}, "electron_density_of_states_mass_mₑ": 24, "effective_density_of_conduction_states_at_300_K_per_cm3": 2.9e+21, "distance_to_the_next_conduction_band_of_its_spin_eV": 0.04, "hole_mass_mₑ": "over 50", "hole_masses_by_direction_mₑ": {"along b": "over 50", "normal to the ab plane": "over 50", "at 3° from a": "over 50"}, "hole_density_of_states_mass_mₑ": 20, "effective_density_of_valence_states_at_300_K_per_cm3": 2.2e+21, "distance_to_the_next_valence_band_of_its_spin_eV": 0.07}, "structure": {"cell": {"a": 5.056, "b": 6.955, "c": 9.693, "alpha": 87.66, "beta": 84.06, "gamma": 87.51}, "sites": [["Mg", "1a", -0.0198, 0.0016, 0.0116], ["Fe", "1a", 0.1325, 0.5196, 0.5055], ["Fe", "1a", 0.4842, 0.0347, 0.2197], ["Fe", "1a", 0.6108, 0.0107, 0.6626], ["Fe", "1a", 0.905, 0.4915, 0.0433], ["P", "1a", 0.111, 0.7652, 0.7596], ["P", "1a", 0.4665, 0.2574, 0.9267], ["P", "1a", 0.6702, 0.2876, 0.412], ["P", "1a", 0.9911, 0.7523, 0.2567], ["O", "1a", 0.0446, 0.5797, 0.6931], ["O", "1a", 0.0391, 0.7508, 0.9173], ["O", "1a", 0.0211, 0.7486, 0.414], ["O", "1a", 0.102, 0.5628, 0.1973], ["O", "1a", 0.142, 0.929, 0.1876], ["O", "1a", 0.1646, 0.2498, 0.9761], ["O", "1a", 0.4092, 0.7999, 0.7229], ["O", "1a", 0.4951, 0.4618, 0.4624], ["O", "1a", 0.5022, 0.2222, 0.7692], ["O", "1a", 0.557, 0.0971, 0.4791], ["O", "1a", 0.6768, 0.2659, 0.2554], ["O", "1a", 0.5812, 0.446, 0.9574], ["O", "1a", 0.6062, 0.0854, 0.0024], ["O", "1a", 0.7065, 0.7883, 0.2196], ["O", "1a", 0.9481, 0.3076, 0.4595], ["O", "1a", 0.9581, 0.9444, 0.7037]], "relaxed_in": "r²SCAN+U (U = 2.5 eV on Fe)", "starting_structure": "a calculated one from the Materials Project"}, "ground_state": {"method": "r²SCAN+U", "program": "dft", "energy_above_hull_meV_per_atom": 75, "magnetic_order": "antiferromagnetic"}, "notes_on_the_results": {"notes": ["Electrons: 220 mₑ along b, 4800 at 11° from c and 5600 at 11° from the normal to the bc plane, with a harmonic mean of 610. Their density-of-states mass, with all bands and valleys, is 23.6 mₑ. At the edge's own wavevector, the next band of its spin lies 0.05 eV higher. Among the states within 0.1 eV of the edge, that vertical distance falls to about 0.04 eV.", "Holes: 120 mₑ along b, 21000 normal to the ab plane and 64000 at 3° from a, with a harmonic mean of 350. Their density-of-states mass, with all bands and valleys, is 20.0 mₑ. At the edge's own wavevector, the next band of its spin lies 0.09 eV lower. Among the states within 0.1 eV of the edge, that vertical distance falls to about 0.07 eV.", "The magnetic cell is twice as large as the crystal's primitive cell. That folds the bands, so the next band can be the same one, brought from another wavevector.", "The remaining notes are on the crystal's structure and ground state.", "The crystal's relaxation moved far from the starting structure."], "on_the_method": {"known_error": "We have no test on magnets or on bands as narrow as its electrons' and holes', whose masses depend strongly on the functional and the U, and whose real carriers often hop as small polarons."}}, "run_times": {"this_property": ["r²SCAN+U single point with band energies, 5 runs (50 atoms, 60 k-points, spin-polarised): from 3.0 min (bands at 24 k-points) to 19 min (bands at 320 k-points) on 16 vCPUs (Intel Xeon), summing to 49 min.", "BoltzTraP2, band interpolation and Boltzmann transport (50 atoms, 18 bands, 46 irreducible k-points): 5 s on 4 vCPUs (Intel Xeon).", "Together these used 13 vCPU-hours."]}}